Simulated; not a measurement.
{"formula": "ErScS3", "space_group": "Pnma", "property": "orbital make-up of the electronic states", "method": {"name": "r²SCAN, with Löwdin's projections of the states", "program": "our DFT code", "known_error": "In our tests on 61 crystals, our DFT code and VASP agreed within 0.05 eV on a centre and 1 point on a share nine times in ten, but another choice of orbitals often changes a share by 10 to 60% of itself, and typically moves a centre by 0.1 eV, or by 0.3 for an early metal's d and 0.7 for a metal's p."}, "notes": ["Our DFT code projects the states on free atoms' orbitals, made orthogonal by Löwdin's method, and our own script averages over energy, so counts and shares are approximate.", "A shell's centre is the mean energy of the middle 80% of its filled states, over all its element's atoms, and its marks are the means around their 10% and 90% points. Its count includes its share of the bonds, so a formally empty shell has one too.", "Energies are from the valence-band top, and states are counted down to −17 eV. A shell may have gaps between its marks, so its centre is a mean and needn't be a level. Weight in a distant band can pull a mark far out, and the centre too.", "The shares of the highest filled and the lowest empty state are means over any states that are degenerate with them. Those within 0.3 eV can differ, since a flatter band nearby can outweigh that state.", "The rest of the states lies in shells that aren't named, such as most elements' outer s, or in no orbital, as between the atoms. Most metals' empty p shells aren't projected on, so their neighbours' counts and shares take in part of that weight.", "The d shells of Er and Sc are wide enough to take in part of the neighbours' states, so their weight in the filled states can be too high.", "The remaining notes are on the crystal's structure and ground state.", "Er is calculated as trivalent, with its 4f electrons held in the core, so their moment and levels are left out. Its PAW file is pslibrary's, regenerated with an added f projector that was set by agreement with VASP.", "The gap in r²SCAN is usually too narrow, but the 4f levels that are left out, above all Pr's and Tb's, can really lie inside a wide gap, and make the real one narrower still."], "values": {"filled_shells": {"Er 5d": {"electrons_per_atom": 1.8, "centre_eV": null, "lower_mark_eV": null, "upper_mark_eV": -1.2}, "Sc 3d": {"electrons_per_atom": 1.6, "centre_eV": null, "lower_mark_eV": null, "upper_mark_eV": -1.2}, "S 3p": {"electrons_per_atom": 4.8, "centre_eV": -2.29, "lower_mark_eV": -3.9, "upper_mark_eV": -0.8}}, "shares_within_0.3_eV_of_the_valence_band_top_percent": {"S 3p": 92, "Sc 3d": 3, "Er 5d": 3, "the rest": 2}, "shares_within_0.3_eV_of_the_conduction_band_bottom_percent": {"Sc 3d": 67, "Er 5d": 20, "S 3p": 6, "the rest": 7}, "shares_of_the_highest_filled_state_percent": {"S 3p": 95, "Er 5d": 4, "the rest": 2}, "shares_of_the_lowest_empty_state_percent": {"Sc 3d": 58, "Er 5d": 29, "S 3p": 6, "the rest": 8}}, "structure": {"cell": {"a": 6.953, "b": 9.512, "c": 6.338}, "sites": [["Er", "4c", 0.101, 0.25, 0.458], ["Sc", "4a", 0, 0, 0], ["S", "4c", 0.4492, 0.25, 0.6483], ["S", "8d", 0.184, 0.5733, 0.676]], "relaxed_in": "r²SCAN", "starting_structure": "a calculated one from the Materials Project"}, "ground_state": {"method": "r²SCAN", "program": "our DFT code", "energy_above_hull_meV_per_atom": 16, "magnetic_order_without_4f_moments": "none"}, "notes_on_the_results": {"notes": ["Part of Er 5d lies far down, among the s bands, which pull its lower mark down to −11.9 eV, and can pull its centre too, which comes out at −3.77 eV, so neither is given as a value.", "Part of Sc 3d lies far down, among the s bands, which pull its lower mark down to −9.3 eV, and can pull its centre too, which comes out at −2.94 eV, so neither is given as a value.", "The remaining notes are on the crystal's structure and ground state.", "The crystal's relaxation began in space group Pna2_1 with 20 atoms in the primitive cell, and ended within 0.03 Å of the higher symmetry of space group Pnma."]}, "run_times": {"this_property": ["Our DFT code, r²SCAN single point with density of states (20 atoms, 48 k-points, 432-point k-mesh for the density of states): 36 s on 16 vCPUs (AMD EPYC)."]}}